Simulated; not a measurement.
{"formula": "Y2FeCuC", "space_group": "P4/mmm", "property": "electric field gradients and quadrupole couplings", "method": {"name": "r²SCAN", "program": "dft", "known_error": "In our tests on 74 crystals, none a known magnet or with a U, 83 quadrupole couplings lay typically 10% from the measured ones, but small ones can be far off, and in four salts with nearly degenerate d orbitals Fe's Mössbauer splittings were mostly 1.6 to 3 times too large."}, "notes": ["The gradients are for atoms at rest. Vzz is the tensor's principal value of largest size. A coupling is the size of eQVzz/h, for the isotope's tabulated quadrupole moment Q (Stone, IAEA, INDC(NDS)-0833, 2021).", "The gradients are those of the magnetic state, whose order, uneven filling of the orbitals or slight distortion can give a site a gradient or an asymmetry that the structure's symmetry forbids. Where it makes a site's atoms differ, the largest is given. An NQR line leaves out the hyperfine field of that order, which would split it.", "The remaining notes are on the crystal's structure and ground state.", "r²SCAN puts the magnetic metals Cr, Fe and Co too low in energy beside many of their compounds, so one that has been made can seem unstable, most of all where that element is among its competing phases.", "r²SCAN can give a metal moments that are too large, or that the real one lacks, and can choose the wrong order."], "caution": "Some of these results are doubtful; see the notes after them.", "values": {"sites": {"Y": {"Vzz_1e21_V_per_m2": -18.1, "asymmetry": 0.2}, "Fe": {"Vzz_1e21_V_per_m2": -13.9, "asymmetry": 0.0}, "Cu": {"Vzz_1e21_V_per_m2": -0.16, "asymmetry": 0.0, "Vzz_axis": "along c", "isotope": "63Cu", "quadrupole_coupling_size_MHz": 0.847, "highest_NQR_line_MHz": 0.424}, "C": {"Vzz_1e21_V_per_m2": -2.19, "asymmetry": 0.0}}}, "structure": {"cell": {"a": 4.939, "c": 3.695}, "sites": [["Y", "2e", 0, 0.5, 0.5], ["Fe", "1a", 0, 0, 0], ["Cu", "1c", 0.5, 0.5, 0], ["C", "1b", 0, 0, 0.5]], "relaxed_in": "r²SCAN", "starting_structure": "a calculated one from the Alexandria database"}, "ground_state": {"method": "r²SCAN", "program": "dft", "energy_above_hull_meV_per_atom": 26, "magnetic_order": "antiferromagnetic"}, "notes_on_the_results": {"notes": ["At Cu, a coarser mesh of k-points changes the gradient by 10%.", "By Löwdin's projections, Cu's d orbitals hold 9.74 electrons, and dxy + dx²−y² − (dxz + dyz)/2 − dz² is +0.01, with z along the axis of Vzz. These counts move charge from anions to cations, so they compare only between sites with like neighbours, and to about 0.03 electron. A positive imbalance makes Vzz more positive, but uneven p orbitals, which aren't counted, often outweigh it.", "At Y, Fe and C, a coarser mesh of k-points may change the gradient by up to a quarter, or by 0.04 × 10²¹ V/m² where it is small."]}, "run_times": {"this_property": ["r²SCAN single point with electric field gradients, 2 runs (10 atoms, spin-polarised): 21 s (972 k-points) and 45 s (2,268 k-points) on 16 vCPUs (AMD EPYC).", "r²SCAN single point (10 atoms, 490 k-points, spin-polarised): 18 s on 16 vCPUs (AMD EPYC).", "Together these used 22 vCPU-minutes."]}}